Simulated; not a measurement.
{"material": "perovskite SrTiO₃ with 1 Ta for Ti and 1 N for O in 4 formula units, in the lowest arrangement found, stress-free", "wanted": "its permittivity, soft modes and gap, as a capacitor's dielectric", "series": ["perovskite SrTiO₃ with n times 1 Ta for Ti and 1 N for O, in the lowest arrangement found, stress-free: the share changes", "perovskite SrTiO₃ with 1 M for Ti and 1 N for O in 4 formula units, in the lowest arrangement found, stress-free: M changes"], "method": "Plane-wave PAW DFT in VASP 6.6.1 (a patched build, r10), at 0 K and without spin, in a neutral periodic cell, Sr₄Ti₃TaO₁₁N. It has a cutoff of 600 eV, mostly the GW potentials, a correction for Pulay stress, and 16 k-points, moved a quarter of a step off Γ. The learned potential PET-MAD relaxed all 4 distinct arrangements of the added and missing atoms. It then searched for distortions from 37 shaken starts, and PBEsol relaxed its lowest 3 minima and went on from the lowest. Each functional relaxed the atoms and the lattice itself, and went on downhill wherever a vibration at Γ was unstable, alone or with a strain, whose stiffness was taken from the learned potential. So only distortions with this cell's period were tried. Force constants are by central differences: along all 57 directions in PBEsol, and along the soft and polar ones (14 in r²SCAN+rVV10 and 14 in the LDA) in the others, with PBEsol's between the rest. Optical permittivities and Born charges are by perturbation theory, which VASP doesn't have for meta-GGAs. So each permittivity that is labelled r²SCAN+rVV10 has that functional's structure and forces, but PBEsol's optical part and Born charges on that structure. For fields of 1 MV/cm, the atoms are relaxed at fixed strain under the field's forces on their zero-field Born charges, with the symmetry that the field leaves. Gaps are on a finer mesh through Γ. A hybrid's is for the r²SCAN+rVV10 structure, as PBEsol's gap there plus the hybrid's change from it on a coarse mesh. The dielectric-dependent hybrid is PBE0 with its share of exact exchange set to 1 over PBEsol's mean optical permittivity there.", "definitions": "Permittivities are relative and at fixed strain, for one domain with classical ions at 0 K, and have no part from moving walls, hopping defects or carriers. a, b and c are the conventional axes of the ideal perovskite structure, as this cell deforms them. Where it shears them, values along a, b and c are along the three perpendicular directions that lie nearest to them. A mean is a third of the trace. A numerical range is for every force constant being 0.1 eV/Å² stiffer or softer, and a permittivity is given as over a value where a direction that carries a dipole is too flat to resolve. The permittivity between two fields is the change in electric displacement over the change in field, each applied to the relaxed cell. An axis's soft mode is the lowest transverse vibration that gives at least a tenth of the ions' permittivity along it, or else the one that gives most. Where several give about a tenth, a slight change in the forces can change which that is. A negative frequency is an imaginary one. A polar distortion is one that allows a polarisation which the ions on their ideal sites wouldn't, and may be only a dopant's off-centring. Shifts are from the nearest ideal sites, less the anions' mean shift. Their polarisation has no part from the electrons, and includes that of the atoms that move around a dopant or vacancy, which isn't ferroelectricity. Space groups hold within 0.012 Å, and coordinations are Hoppe's effective ones. A cell's framework is the bonds of the cations on Ti's sites, up to 1.3 times each one's mean length. The cell counts as its phase while it keeps most of the ideal framework's bonds, gains few others, and keeps roughly its shape, so it may be tilted, distorted, or rebuilt around a dopant.", "known_errors": ["Against measurements, where the first method is judged by marks that were set beforehand. In these checks alone, a cell with any polar distortion counts as having a 1/ε of 0, since none of the measured crystals is ferroelectric.", "1/ε of titanates and KTaO₃ at room temperature, in r²SCAN+rVV10, PBEsol and the LDA: 5 values are off by a mean 46%, 61% and 32%, or with signs −43%, −61% and −12% (mark 20%). That misses. Scored again afterwards, with each polar cell's own permittivity: 5 values are off by a mean 36%, 42% and 32%, or with signs −33%, −41% and −12%.", "1/ε of rutile, titanates and BaZrO₃ under 50 K, in r²SCAN+rVV10, PBEsol and the LDA: 6 values are off by a mean 32%, 49% and 31%, or with signs −27%, −49% and −2.7% (mark 20%). That misses.", "1/ε between undoped oxides or their axes, in r²SCAN+rVV10, PBEsol and the LDA: 20 changes are off by 23%, 24% and 26% of their mean size (mark 50%); the sign is right in 20, 20 and 20 of 20 (mark 80%). That passes. Scored again afterwards, with each polar cell's own permittivity: 20 changes are off by 24%, 26% and 26% of their mean size; the sign is right in 20, 19 and 20 of 20.", "1/ε with doping or alloying, in rutile, perovskites and MgO, where Al in rutile has only a sign, in r²SCAN+rVV10, PBEsol and the LDA: 7 changes are off by 132%, 122% and 136% of their mean size (mark 50%); the sign is right in 8, 5 and 7 of 10 (mark 80%). That misses. Scored again afterwards, with each polar cell's own permittivity: 7 changes are off by 62%, 72% and 63% of their mean size; the sign is right in 8, 6 and 7 of 10.", "Whether a crystal, alloy or strained film is ferroelectric when cold, in r²SCAN+rVV10, PBEsol and the LDA: it's right in 17, 15 and 17 of 19 (mark 80%). That passes.", "SrTiO₃'s permittivity between ±1 MV/cm at room temperature, from a fit that is probably extrapolated, and which of two directions in rutile a field lowers more, in r²SCAN+rVV10, PBEsol and the LDA: 1 value is off by 39%, 54% and 17%, or with signs 39%, 54% and 17% (mark 30%); the sign is right in 1, 1 and 1 of 1 (mark 100%). That misses.", "Undoped oxides' soft modes at room temperature, in r²SCAN+rVV10, PBEsol and the LDA: 11 values are off by a mean 17%, 27% and 15%, or with signs −14%, −27% and −9% (mark 15%). That misses.", "Undoped oxides' lattice constants at room temperature, in r²SCAN+rVV10, PBEsol and the LDA: 12 values are off by a mean 0.2%, 0.3% and 1.2%, or with signs −0.2%, −0.3% and −1.2% (mark 0.5%). That passes.", "Undoped oxides' optical permittivity, which for the first method is PBEsol's on its structure, in r²SCAN+rVV10, PBEsol and the LDA: 7 values are off by a mean 15%, 16% and 15%, or with signs 15%, 16% and 15% (mark 10%). That misses.", "Undoped oxides' gaps, mostly optical ones, in HSE06, the dielectric-dependent hybrid, r²SCAN+rVV10, PBEsol and the LDA: 18 values are off by a mean 8%, 6%, 29%, 42% and 40%, or with signs −2.6%, 3.0%, −29%, −42% and −40% (mark 10%); 11 changes are off by 38%, 20%, 38%, 48% and 43% of their mean size (mark 50%); the sign is right in 10, 11, 10, 9 and 10 of 11 (mark 80%). That passes.", "Undoped SrTiO₃ is slightly ferroelectric here in r²SCAN+rVV10 and PBEsol, but not in the LDA, so a change that undoes this can raise its permittivity. The real crystal isn't polar even when cold, because of its ions' quantum motion, which is left out here.", "A ferroelectric cell's permittivity is that of one frozen domain. So a dopant or strain that makes it more polar can lower it here, and yet raise it at room temperature, by bringing the Curie point nearer. No such permittivity has a check against measurements.", "A finer k-mesh moved a soft mode's force constant by up to 0.1 eV/Å² in rutile, anatase and SrTiO₃, which is about 3% of a permittivity of 100, and 30% of one of 1,000. Equivalent axes can differ by as much. Four cases were repeated whole on finer meshes, which moved their gaps by under 1%.", "In the first 63 repeats in Quantum ESPRESSO, with other potentials, PBEsol's 1/ε differed by a median 3%. Soft crystals differed more: KTaO₃'s permittivity was about 330 here and 2,500 there, and BaO's 109 and 75.", "A doped cell is one arrangement, and not an average over them. So the arrangement, and the cell's shape, can decide the sign of a change, and of a trend with the share.", "The learned potential slightly favours polar forms. Of the first 135 cells that were searched again from another seed, two ended lower, by 1 and 4 meV per formula unit. "], "doubts": ["Some of these results are doubtful; see the notes after them."], "static_permittivity_along_a_b_c": {"r²SCAN+rVV10": [173, 173, 88.8], "PBEsol": [231, 231, 81.5], "LDA": [178, 178, 103]}, "mean_static_permittivity": {"r²SCAN+rVV10": 145, "PBEsol": 181, "LDA": 153}, "optical_permittivity_along_a_b_c": {"PBEsol on the r²SCAN+rVV10 structure": [6.17, 6.17, 6.76], "PBEsol": [6.16, 6.16, 6.73], "LDA": [6.24, 6.24, 6.99]}, "along b (the most polarisable axis in PBEsol)": {"static_permittivity's_numerical_range": {"r²SCAN+rVV10": [159, 192], "PBEsol": [205, 273], "LDA": [163, 201]}, "permittivity_between_fields_of_±1_MV_per_cm": {"r²SCAN+rVV10": 133, "PBEsol": 153, "LDA": 134}, "polarisation_gained_in_each_field_uC_per_cm2": {"r²SCAN+rVV10": [11.72, 11.72], "PBEsol": [13.46, 13.46], "LDA": [11.75, 11.75]}, "energy_stored_in_each_field_J_per_cm3": {"r²SCAN+rVV10": [5.18, 5.18], "PBEsol": [5.64, 5.64], "LDA": [5.2, 5.2]}}, "soft_mode_along_a_b_c_per_cm": {"r²SCAN+rVV10": [71, 71, 127], "PBEsol": [63, 63, 99], "LDA": [70, 70, 105]}, "its_share_of_the_ions'_permittivity": {"r²SCAN+rVV10": [0.2, 0.2, 0.22], "PBEsol": [0.31, 0.31, 0.12], "LDA": [0.25, 0.25, 0.12]}, "the_cell's_lowest_and_highest_optical_vibration_per_cm": {"PBEsol": [64, 895]}, "gap_eV": {"r²SCAN+rVV10": 2.02, "PBEsol": 1.7, "LDA": 1.68, "HSE06": 2.99, "dielectric-dependent hybrid": 2.97}, "dielectric-dependent_hybrid's_share_of_exact_exchange": 0.157, "space_group": {"r²SCAN+rVV10": "P4, whose arrangement is itself polar", "PBEsol": "P4, whose arrangement is itself polar", "LDA": "P4, whose arrangement is itself polar"}, "a_b_c_A": {"r²SCAN+rVV10": [3.901, 3.901, 3.99], "PBEsol": [3.89, 3.89, 3.993], "LDA": [3.856, 3.856, 3.953]}, "angles_deg": {"r²SCAN+rVV10": [90.0, 90.0, 90.0], "PBEsol": [90.0, 90.0, 90.0], "LDA": [90.0, 90.0, 90.0]}, "volume_per_formula_unit_A3": {"r²SCAN+rVV10": 60.71, "PBEsol": 60.43, "LDA": 58.77}, "mean_polar_shift_of_Ti_along_a_b_c_A": {"r²SCAN+rVV10": [0.0, 0.0, -0.101], "PBEsol": [0.0, 0.0, -0.108], "LDA": [0.0, 0.0, -0.077]}, "polarisation_of_the_ions'_shifts_by_formal_charges_uC_per_cm2": {"r²SCAN+rVV10": 9.1, "PBEsol": 10.1, "LDA": 6.4}, "mean_angle_at_the_anions_that_join_octahedra_deg": {"r²SCAN+rVV10": 170.5, "PBEsol": 169.4, "LDA": 169.0}, "what_explains_them_in_r²SCAN+rVV10": {"by_element": {"Sr": {"mean_bond_A": 2.736, "shortest_bond_A": 2.612, "coordination": 11.0, "largest_shift_A": 0.13, "mean_PBEsol_born_charge_along_a_b_c_e": [2.53, 2.53, 2.54]}, "Ti": {"mean_bond_A": 1.956, "shortest_bond_A": 1.855, "coordination": 5.8, "largest_shift_A": 0.12, "mean_PBEsol_born_charge_along_a_b_c_e": [6.97, 6.97, 6.83]}, "Ta": {"mean_bond_A": 1.999, "shortest_bond_A": 1.965, "coordination": 6.0, "largest_shift_A": 0.03, "mean_PBEsol_born_charge_along_a_b_c_e": [7.66, 7.66, 9.32]}, "O": {"largest_shift_A": 0.34, "mean_PBEsol_born_charge_along_a_b_c_e": [-3.31, -3.31, -2.97]}, "N": {"largest_shift_A": 0.0, "mean_PBEsol_born_charge_along_a_b_c_e": [-2.34, -2.34, -7.26]}}, "framework's_bonds": {"ideal": 24, "lost": 0, "new": 0}, "valence_edge": {"over_the_mean_potential_at_the_oxygen_cores_eV": 122.68, "elements'_shares": {"O": 0.51, "N": 0.38}}, "conduction_edge": {"over_the_mean_potential_at_the_oxygen_cores_eV": 124.71, "elements'_shares": {"Ti": 0.81, "Ta": 0.13}}}, "changes": {"from": "perovskite SrTiO₃, stress-free", "1000 over the mean static permittivity": {"r²SCAN+rVV10": 5.4, "PBEsol": 2.4, "LDA": 5.0, "methods_agree_on_the_sign": "yes"}, "the permittivity between fields of ±1 MV/cm along the most polarisable axis": {"r²SCAN+rVV10": -106.0, "PBEsol": -114.0, "LDA": -61.0, "methods_agree_on_the_sign": "yes"}, "the gap, in eV": {"r²SCAN+rVV10": -0.36, "PBEsol": -0.42, "LDA": -0.3, "HSE06": -0.5, "dielectric-dependent hybrid": -0.45, "methods_agree_on_the_sign": "yes"}}, "r²SCAN+rVV10_structure": {"cell_A": [[3.901, 3.901, 0.0], [3.901, -3.901, 0.0], [0.0, 0.0, -7.98]], "fractional_positions": {"Sr": "0.0000 0.0000 0.5133; 0.0000 0.0000 0.9912; 0.5000 0.5000 0.5133; 0.5000 0.5000 0.9912", "Ti": "0.0000 0.5000 0.7590; 0.5000 0.0000 0.7592; 0.5000 0.0000 0.2617", "Ta": "0.0000 0.5000 0.2434", "O": "0.0000 0.5000 0.4970; 0.2387 0.2350 0.7447; 0.5000 0.0000 0.4942; 0.2960 0.2900 0.2510; 0.5000 0.0000 0.9965; 0.2650 0.7387 0.7447; 0.2100 0.7960 0.2510; 0.7350 0.2613 0.7447; 0.7613 0.7650 0.7447; 0.7900 0.2040 0.2510; 0.7040 0.7100 0.2510", "N": "0.0000 0.5000 0.9971"}}, "notes_on_the_results": {"doubts": ["In r²SCAN+rVV10, PBEsol and the LDA the cell is polar, so its permittivity may be a frozen ferroelectric's, and far from that at room temperature."]}, "run_times": ["a search with the learned potential PET-MAD (20 atoms): 135 s on 16 vCPUs (AMD EPYC).", "PBEsol relaxation in VASP, 4 runs (20 atoms): 269 to 426 s each on 16 vCPUs (AMD EPYC).", "PBEsol forces on displaced atoms in VASP, 2 runs (20 atoms): 1,309 to 2,542 s each on 16 vCPUs (AMD EPYC).", "r²SCAN+rVV10 relaxation in VASP (20 atoms): 1,208 s on 16 vCPUs (Intel Xeon).", "PBEsol permittivity and Born charges by perturbation theory in VASP, 2 runs (20 atoms): 726 to 759 s each on 16 vCPUs (AMD EPYC, Intel Xeon).", "r²SCAN+rVV10 forces on displaced atoms in VASP, 4 runs (20 atoms): 583 to 1,080 s each on 16 vCPUs (AMD EPYC, Intel Xeon).", "r²SCAN+rVV10 relaxation under constant forces in VASP (20 atoms): 792 s on 16 vCPUs (AMD EPYC).", "r²SCAN+rVV10 levels on a fine mesh in VASP (20 atoms): 372 s on 16 vCPUs (Intel Xeon).", "PBEsol relaxation under constant forces in VASP (20 atoms): 396 s on 16 vCPUs (AMD EPYC).", "PBEsol levels on a fine mesh in VASP, 2 runs (20 atoms): 240 to 273 s each on 16 vCPUs (AMD EPYC).", "LDA relaxation in VASP (20 atoms): 241 s on 16 vCPUs (Intel Xeon).", "LDA forces on displaced atoms in VASP, 2 runs (20 atoms): 185 to 889 s each on 16 vCPUs (AMD EPYC, Intel Xeon).", "LDA permittivity and Born charges by perturbation theory in VASP (20 atoms): 642 s on 16 vCPUs (AMD EPYC).", "LDA relaxation under constant forces in VASP (20 atoms): 352 s on 16 vCPUs (AMD EPYC).", "LDA levels on a fine mesh in VASP (20 atoms): 160 s on 16 vCPUs (Intel Xeon).", "HSE06 single point in VASP (20 atoms): 745 s on 32 vCPUs (AMD EPYC).", "dielectric-dependent hybrid single point in VASP (20 atoms): 375 s on 32 vCPUs (AMD EPYC)."]}